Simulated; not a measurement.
{"formula": "Ni8Si2As", "space_group": "C2/m", "property": "optical response and colour of a metal", "method": {"name": "r²SCAN", "program": "dft", "known_error": "In our tests on 21 metals, its reflectance near 633 nm missed the measured one by 4 percentage points in the median, but by 19 to 28 in copper, TiN and AuAl₂, and in an earlier test by 38 in VN."}, "notes": ["The spectrum is that of independent particles, without local fields or spin–orbit coupling. The free electrons' damping isn't calculated, but taken as 0.1 eV. The transitions between bands are smeared by 0.1 eV, and their lifetimes, which would smooth peaks and dips, are left out.", "A reflectance is a flat surface's at normal incidence, and the colour is that of its mirror reflection in daylight. They and ε are means over polarisations. The film is free-standing and has that mean ε, and the sunlight is AM1.5G. The sphere is far smaller than the wavelength, and a value for a range is a mean over photon energy.", "The lowest plasmon is taken as the first energy at which ε₁ rises through zero with an ε₂ under 2, or under 5 if that zero is sharp. The strongest peak of energy loss can lie far higher. Over 8 eV ε₁ often grazes zero, so the plasmon can be many eV wide, and another zero could have counted. Its energy hasn't been tested against measurement."], "structure": {"cell": {"a": 12.877, "b": 3.696, "c": 5.508, "beta": 111.2}, "sites": [["Ni", "4i", 0.0964, 0, 0.4566], ["Ni", "4i", 0.1704, 0, 0.9384], ["Ni", "4i", 0.3101, 0, 0.724], ["Ni", "4i", 0.4736, 0, 0.241], ["Si", "4i", 0.3139, 0, 0.3194], ["As", "2a", 0, 0, 0]], "relaxed_in": "r²SCAN", "starting_structure": "a calculated one from the Alexandria database"}, "values": {"unscreened_plasma_energy_of_free_electrons_eV": 4.01, "least_unscreened_plasma_energy_over_polarisations_eV": 3.21, "polarisation_of_plasmon_and_onset": "in the direction in which the crystal conducts best", "lowest_plasmon_eV": 19.53, "interband_onset_eV": null, "reflectance_percent": {"450 nm": 47, "550 nm": 53, "633 nm": 56, "650 nm": 56}, "permittivity_at_633_nm": {"ε1": -3.5, "ε2": 17}, "interband_ε2": {"0.5 eV": 67, "0.75 eV": 44, "1 eV": 35, "1.25 eV": 28, "1.5 eV": 23, "2 eV": 16, "3 eV": 9.6, "5 eV": 8.1}, "plasmonic_quality_−ε1/ε2_at_633_nm": 0.21, "colour_CIELAB": {"L*": 78, "a*": 0, "b*": 7, "C*": 7}, "sunlight_absorbed_by_an_opaque_piece_percent": 41, "daylight_through_a_10_nm_film_percent": 29, "width_of_hyperbolic_range_eV": 0.0, "absorption_of_a_small_sphere_in_water_um2_per_um3": {"400 to 700 nm": 20, "700 to 1350 nm": 5.5}, "mean_interband_ε2_from_800_to_2500_nm": 37}, "ground_state": {"method": "r²SCAN", "program": "dft", "energy_above_hull_meV_per_atom": 49, "magnetic_order": "none"}, "notes_on_the_results": {"notes": ["The free electrons' plasma energy is 4.01 eV (4.4 along c, 4.3 along b and 3.2 perpendicular to the bc plane). The plasmon is given for light polarised in the direction in which the crystal conducts best. That polarisation's ε₁ first rises through zero at 3.54 eV, but with an ε₂ of 8.4 that is too damped to count as a plasmon. The lowest zero that is sharp, or has little loss, is the plasmon at 19.53 eV.", "For light polarised in the direction in which the crystal conducts best, the ε₂ of the transitions between bands is already over 1 at 0.3 eV, the lowest energy that is looked at, so no onset is given. A clear window, in which it stays under 1 just above the plasmon, is looked for only where the plasmon lies under 5 eV.", "At 633 nm, depending on the polarisation, the reflectance runs from 51 to 60%, a contrast of 9 points.", "The absorption of a small sphere of it in water has no strong, clear peak between 0.5 and 5 eV, but rises to 48 μm² per μm³ by 5 eV. The sphere's plasmon needs ε₁ near −3.5 and a small ε₂.", "From 6.93 eV to 8 eV, the highest that is looked at, ε₁ is negative for one polarisation and positive for another, and that is the widest of several such stretches. But to count as hyperbolic it has to be larger in size than ε₂ in both, and no such range is 0.05 eV wide. Within that stretch it comes nearest at 7.76 eV, where ε is −0.54 + 6.0i at 10° from a and 0.55 + 6.2i nearly perpendicular to the ab plane."]}, "run_times": {"this_property": ["r²SCAN single point with independent-particle optics (11 atoms, 512 k-points, 256-point k-mesh for the optics, 166 bands, k·p interpolation between the k-points): 59 s on 16 vCPUs (AMD EPYC)."]}}